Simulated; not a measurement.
{"formula": "Ba3Ga2N4", "space_group": "C2/c", "property": "relaxed structure and formation energy", "method": {"name": "r²SCAN", "program": "dft", "known_error": "On compounds other than oxides and halides in our tests, it missed measured formation enthalpies by 0.06 eV per atom and volumes by 1.6% on average. Its competing phases and elements may have used any of our builds. Put on one zero, their energies agreed within 0.13 meV per atom in nine of ten, but about one magnetic run in fifty ended in another state."}, "notes": ["A learned potential took the relaxation's first steps, and DFT finished it. No distortion of lower symmetry was looked for, except any that an order of spins or orbitals brings, so the crystal may be unstable against one.", "The hull is built from a list of measured and predicted phases of these elements, in the same method. Most of those were relaxed by a learned potential and then loosely by DFT, which in a few left the potential's cell as it was.", "A label such as Ba1 counts that element's sites, in the structure's order.", "The formation energy is relative to bcc Ba, α-Ga and N₂ molecules.", "The gap in r²SCAN is typically 20 to 30% too narrow, by our tests."], "values": {"formation_energy_eV_per_atom": -0.654, "energy_above_hull_meV_per_atom": 65, "cohesive_energy_eV_per_atom": 4.09, "band_gap_eV": 1.83, "gap_is_direct": false, "least_direct_gap_eV": 1.87, "density_g_per_cm3": 6.24, "volume_Å3_per_atom": 17.96, "magnetic_order": "none", "dimensions_of_bonding": 3, "is_polar": false, "nearest_neighbours_Å": {"Ga–N": 2.0, "Ba–N": 2.73}, "neighbours": {"Ba1": "6 N (2 at 2.79, 2 at 2.81 and 2 at 2.93 Å)", "Ba2": "6 N at 2.73 to 3.30 Å and 2 Ga at 3.03 and 3.20 Å [1 more N at 3.48 Å]", "Ga": "4 N (1 at 2.00 and 3 at 2.02 Å) and 1 Ga at 2.71 Å [GaN₄ tetrahedron, angles 96 to 117°]", "N1": "2 Ga at 2.02 Å (84° apart) and 5 Ba at 2.74 to 3.30 Å", "N2": "2 Ga at 2.00 and 2.02 Å (131° apart) and 4 Ba (1 at 2.73, 2 at 2.79 and 1 at 2.93 Å)"}, "shortest_distances_of_other_pairs_Å": {"Ba–Ba": 3.35}, "lowest_mixture_of_other_formulas": [{"formula": "Ba3Ga3N5", "space_group": "C2/c", "share_of_atoms": 0.611, "formation_energy_eV_per_atom": -0.699, "structure_is_from": "the Materials Project"}, {"formula": "Ba3GaN3", "space_group": "P6_3/m", "share_of_atoms": 0.389, "formation_energy_eV_per_atom": -0.697, "structure_is_from": "the Materials Project"}], "energy_above_that_mixture_meV_per_atom": 44}, "measured": ["Measured on Ba3Ga2N4 (orthorhombic, Pnna): density 6.148 g/cm³ (calculated from X-ray cell).", "Measured on Ba3Ga2N4 (Pnna): volume 18.23 Å³/atom (diffraction)."], "structure": {"cell": {"a": 12.019, "b": 9.069, "c": 5.94, "beta": 92.98}, "sites": [["Ba", "4e", 0, 0.1056, 0.25], ["Ba", "8f", 0.1267, 0.3654, 0.5727], ["Ga", "8f", 0.2081, 0.1181, 0.9289], ["N", "8f", 0.134, 0.3064, 0.0257], ["N", "8f", 0.1751, 0.0653, 0.6054]], "relaxed_in": "r²SCAN", "before_relaxation": {"source": "a calculated one from the Alexandria database", "space_group": "C2/c", "cell": {"a": 12.156, "b": 9.19, "c": 6.036, "beta": 92.99}, "sites": [["Ba", "4e", 0, 0.1068, 0.25], ["Ba", "8f", 0.1282, 0.3664, 0.5761], ["Ga", "8f", 0.2072, 0.1185, 0.9284], ["N", "8f", 0.1343, 0.3074, 0.0256], ["N", "8f", 0.1737, 0.0659, 0.6046]]}}, "notes_on_the_results": {"notes": ["Through its 6 N, Ba1 shares faces with 2 Ba, edges with 2 Ba and 4 Ga, and corners with 10 Ba (Ba–N–Ba 108 to 159°) and 4 Ga. Through its 6 N, Ba2 shares a face with 1 Ba, edges with 6 Ba and 3 Ga, and corners with 7 Ba (Ba–N–Ba 108 to 159°) and 6 Ga. Through its 4 N, Ga shares edges with 5 Ba and 1 Ga, and corners with 8 Ba and 2 Ga (Ga–N–Ga 131°).", "The crystal lies 65 meV per atom above another structure of this formula, a measured one (COD 1005032) in space group Pnna. That structure has a formation energy of −0.719 eV per atom and 18.2 Å³ per atom, and is listed with 36 atoms in its primitive cell. On its own mesh of k-points, that structure's gap is 2.0 eV in r²SCAN.", "The relaxed crystal is itself among the listed phases, one built by analogy with a form of Ca₃Ga₂N₄.", "No moments survive from a start with parallel spins.", "The band gap is indirect, from a point near k = (0.33, 0, −0.5) to Γ. The least direct gap lies at Γ. Here k is in the reciprocal axes of the conventional cell."]}, "run_times": {"relaxation_and_ground_state": ["The learned potential PET-MAD, first guess at the structure, which DFT may not use (18 atoms): 15 s on 4 vCPUs (AMD EPYC).", "r²SCAN single point (18 atoms, 30 k-points, spin-polarised): 17 s on 4 vCPUs (AMD EPYC).", "r²SCAN single point (18 atoms, 120 k-points): 9 s on 16 vCPUs (AMD EPYC).", "r²SCAN relaxation (18 atoms, 30 k-points, 6 steps): 10 s on 16 vCPUs (AMD EPYC).", "r²SCAN single point with band energies, 2 runs (18 atoms, 30 k-points): 8 s (bands at 33 k-points) and 15 s (bands at 76 k-points) on 16 vCPUs (AMD EPYC).", "Together these used 13 vCPU-minutes."]}}